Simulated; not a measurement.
{"material": "P4/nmm BiOCl(001) on Im-3m Mo(110)", "what": "A dielectric film's permittivity, and the inverse capacitance of its ideal interface, calculated in r²SCAN+rVV10", "check_against_measurements": "The interface capacitance from this method failed its check against measurements, so it is only an ideal, abrupt interface's and shouldn't be taken for a real device's. On six measured capacitors it did worse than guessing, being about 60 m²/F too low for two of amorphous Al₂O₃, for which sapphire stood in, and from 7 too low to 9 too high for the others. The permittivities were far better than guessing, but also missed the bars that were set beforehand: the static one through a few crystals with soft modes, and the electronic one narrowly.", "cell": {"method": "Both lattices are from r²SCAN+rVV10 in VASP, and the electrode is strained to fit the film. This is the pair's smallest fit, whose faces needn't be those that would grow. The learned potential PET-MAD, with D3's dispersion, relaxed 32 placings and chose the endings and how the two lie. r²SCAN+rVV10 in our DFT code then relaxed the stack to 0.01 eV/Å, within any symmetry that it nearly had, and with the electrode's last 3 Å held where that potential left it. The DFT runs have no spin. It wasn't searched for unstable modes, and nothing tests whether the two would react.", "film": {"bulk_lattice_lengths_A": [3.893, 3.893, 7.352], "atoms": 120, "thickness_between_outer_atoms_A": 34.9, "plane_at_the_interface_before_relaxing": "4 Cl"}, "electrode": {"bulk_lattice_lengths_A": [3.149, 3.149, 3.149], "atoms": 45, "thickness_between_outer_atoms_A": 9.0, "plane_at_the_interface_before_relaxing": "9 Mo", "strain_in_the_plane": "+0.9% and −4.8%"}, "shortest_distance_across": "2.52 Å, from the electrode's Mo to the film's Cl"}, "with_frozen_ions": {"method": "r²SCAN+rVV10, with electrons and then holes drawn in by a charged sheet over the film. The ions are frozen.", "program": "our DFT code", "no_value": "The gate changed the filling of the film's own levels by more than our limit, which is 2% of the added carriers, with both electrons and holes. That says nothing of a real stack's leakage, since this functional's gaps are too narrow and the levels may belong to the film's cut faces."}, "bulk_crystal": {"method": "The dielectric response of the film's bulk crystal in r²SCAN+rVV10, along the film's normal, at 0 K and in a fixed cell", "program": "our DFT code", "known_error": "Against measurements, the electronic value was 5% too high on average (41 crystals). The static one was a median of 5% off (43), but up to 60% too high where a mode is soft, and over three times too high in rutile.", "pressure_at_this_lattice_GPa": -0.1, "static_permittivity": 11.8, "electronic_permittivity": 4.77}, "structure": {"about": "As relaxed above. The first 120 atoms are the film's.", "cell_in_the_plane_A": [[7.786, 0.0], [0.0, 7.786]], "symbols": "Cl Bi O O Bi Cl Cl Bi O O Bi Cl Cl Bi O O Bi Cl Cl Bi O O Bi Cl Cl Bi O O Bi Cl Cl Bi O O Bi Cl Cl Bi O O Bi Cl Cl Bi O O Bi Cl Cl Bi O O Bi Cl Cl Bi O O Bi Cl Cl Bi O O Bi Cl Cl Bi O O Bi Cl Cl Bi O O Bi Cl Cl Bi O O Bi Cl Cl Bi O O Bi Cl Cl Bi O O Bi Cl Cl Bi O O Bi Cl Cl Bi O O Bi Cl Cl Bi O O Bi Cl Cl Bi O O Bi Cl Mo Mo Mo Mo Mo Mo Mo Mo Mo Mo Mo Mo Mo Mo Mo Mo Mo Mo Mo Mo Mo Mo Mo Mo Mo Mo Mo Mo Mo Mo Mo Mo Mo Mo Mo Mo Mo Mo Mo Mo Mo Mo Mo Mo Mo", "positions_A": "1.96 -0.01 51.99; 7.80 1.94 50.63; 7.80 -0.01 49.38; 1.96 1.94 49.38; 1.96 -0.01 48.13; 0.02 1.94 46.79; 1.97 -0.01 44.59; 0.02 1.93 43.27; 0.02 -0.01 42.01; 1.97 1.93 42.01; 1.97 -0.01 40.76; 0.02 1.93 39.42; 1.98 -0.02 37.23; 0.03 1.93 35.91; 0.03 -0.02 34.65; 1.98 1.93 34.65; 1.98 -0.02 33.41; 0.03 1.93 32.06; 1.99 -0.03 29.86; 0.04 1.92 28.55; 0.04 -0.03 27.29; 1.99 1.92 27.29; 1.99 -0.03 26.05; 0.05 1.92 24.69; 2.00 -0.03 22.50; 7.84 1.92 21.20; 7.84 7.73 19.91; 2.01 1.90 19.94; 1.99 -0.03 18.72; 0.04 1.95 17.46; 1.96 3.88 51.99; 7.80 5.83 50.63; 7.80 3.88 49.38; 1.96 5.83 49.38; 1.96 3.88 48.13; 0.02 5.83 46.79; 1.97 3.88 44.59; 0.02 5.83 43.27; 0.02 3.88 42.01; 1.97 5.83 42.01; 1.97 3.88 40.76; 0.02 5.83 39.42; 1.98 3.88 37.23; 0.03 5.82 35.91; 0.03 3.87 34.65; 1.98 5.82 34.65; 1.98 3.87 33.41; 0.03 5.82 32.06; 1.99 3.87 29.86; 0.04 5.81 28.55; 0.04 3.87 27.29; 1.99 5.81 27.29; 1.99 3.87 26.05; 0.05 5.81 24.69; 2.00 3.86 22.50; 7.84 5.81 21.21; 7.83 3.87 19.94; 2.00 5.81 19.94; 2.02 3.86 18.72; 0.24 5.62 17.08; 5.86 -0.01 51.99; 3.91 1.94 50.63; 3.91 -0.01 49.38; 5.86 1.94 49.38; 5.86 -0.01 48.13; 3.91 1.94 46.79; 5.86 -0.01 44.59; 3.92 1.93 43.27; 3.92 -0.01 42.01; 5.86 1.93 42.01; 5.86 -0.01 40.76; 3.92 1.93 39.42; 5.87 -0.02 37.23; 3.92 1.93 35.91; 3.92 -0.02 34.65; 5.87 1.93 34.65; 5.87 -0.02 33.41; 3.93 1.93 32.06; 5.88 -0.03 29.86; 3.94 1.92 28.55; 3.94 -0.03 27.29; 5.88 1.92 27.29; 5.88 -0.03 26.05; 3.94 1.92 24.69; 5.89 -0.03 22.49; 3.95 1.91 21.21; 3.95 7.75 19.91; 5.88 1.91 19.92; 5.89 -0.03 18.69; 3.92 1.95 17.30; 5.86 3.88 51.99; 3.91 5.83 50.63; 3.91 3.88 49.38; 5.86 5.83 49.38; 5.86 3.88 48.13; 3.91 5.83 46.79; 5.86 3.88 44.59; 3.92 5.83 43.27; 3.92 3.88 42.01; 5.86 5.83 42.01; 5.86 3.88 40.76; 3.92 5.83 39.42; 5.87 3.88 37.23; 3.92 5.82 35.91; 3.92 3.87 34.65; 5.87 5.82 34.65; 5.87 3.87 33.41; 3.93 5.82 32.06; 5.88 3.87 29.86; 3.94 5.81 28.55; 3.94 3.87 27.29; 5.88 5.81 27.29; 5.88 3.87 26.05; 3.94 5.81 24.69; 5.89 3.86 22.50; 3.95 5.81 21.20; 3.96 3.87 19.95; 5.91 5.81 19.90; 5.89 3.86 18.72; 3.87 5.83 17.26; 7.60 2.07 6.00; 6.74 0.78 8.18; 7.60 2.08 10.44; 6.74 0.78 12.70; 7.59 2.07 14.95; 0.68 7.26 6.00; 7.60 5.97 8.18; 0.68 7.27 10.44; 7.60 5.97 12.68; 0.66 7.23 14.87; 5.01 2.07 6.00; 4.14 0.78 8.18; 5.01 2.07 10.45; 4.14 0.78 12.70; 5.01 2.04 14.93; 5.87 7.26 6.00; 5.01 5.97 8.18; 5.87 7.27 10.43; 5.00 5.95 12.68; 5.85 7.30 14.81; 6.74 4.67 6.00; 5.87 3.37 8.18; 6.74 4.66 10.44; 5.87 3.36 12.72; 6.74 4.73 14.87; 2.41 2.07 6.00; 1.55 0.78 8.18; 2.41 2.08 10.45; 1.55 0.79 12.72; 2.41 2.10 14.91; 3.27 7.26 6.00; 2.41 5.97 8.18; 3.27 7.27 10.44; 2.41 5.97 12.71; 3.25 7.25 14.88; 4.14 4.67 6.00; 3.28 3.37 8.18; 4.14 4.67 10.45; 3.28 3.37 12.73; 4.18 4.71 14.91; 1.54 4.67 6.00; 0.68 3.37 8.18; 1.55 4.66 10.45; 0.68 3.37 12.73; 1.57 4.64 14.89"}, "run_times": ["structure search with the learned potential PET-MAD and D3 (165 atoms): 339 s on 16 vCPUs (AMD EPYC).", "r²SCAN+rVV10 relaxation of the stack in our DFT code (165 atoms): 809 s on 32 vCPUs (AMD EPYC).", "r²SCAN+rVV10 gating of the stack with frozen ions in our DFT code, 2 runs (165 atoms): 1,134 to 1,243 s each on 32 vCPUs (AMD EPYC).", "r²SCAN+rVV10 dielectric response of the bulk crystal in our DFT code (6 atoms): 39 s on 16 vCPUs (AMD EPYC)."]}